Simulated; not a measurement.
{"formula": "Ag2TeS3", "space_group": "Cc", "property": "point defect", "of": {"defect": "interstitial Te"}, "method": {"name": "r²SCAN supercell at one k-point, searched from several starting structures in PBEsol, corrected for its size, and set against HSE06's band edges", "program": "VASP 6.6.1, with our DFT code for the band edges and the permittivity, and pydefect 0.10.1 for the correction"}, "notes": ["Charges from +4 to −2 were calculated, in a supercell of 48 atoms whose images lie 11.4 Å apart. There, at one mean-value k-point, away from Γ, VASP relaxed 23 defect structures with PBEsol, and then, with r²SCAN, the best at each charge that the defect held. A relaxation stops, often at its first step in the second functional, once it is predicted to gain under 4 meV more in the first or 8 meV in the second, and that gain is counted. One that runs out of steps may have up to 50 meV left. The size correction (after Kumagai and Oba) uses a static permittivity of 10.0 to 14.6 by axis.", "The band edges are HSE06's, by our DFT code, 2.3 eV apart. Aligned by the mean electrostatic potential, HSE06's valence-band top lies 0.47 eV below r²SCAN's, and its conduction-band bottom 0.23 eV above r²SCAN's, whose gap is 1.57 eV with the supercell's settings. These values leave out spin–orbit coupling, which narrows the ground state's gap by 0.04 eV. Unless it is said below, a deep level stays put while those edges move, so its depth changes by that edge's shift.", "Each charge's spin was chosen at a k-point that splits degenerate levels, and in PBEsol unless another came close there, so a higher one may be the true one. Only its likeliest places were calculated, so a lower one may have been missed. Only the nearest neighbours are listed, so longer bonds may be left out.", "The remaining notes are on the crystal's structure and ground state.", "r²SCAN puts Cu's and Ag's filled d levels too high, so such a compound's gap is typically 0.6 to 1.1 eV too narrow, and can close."], "caution": "Some of these results are doubtful; see the notes after them.", "values": {"stable_charges": null, "transition_levels": null, "formation_energy_with_fermi_level_at_valence_band_top_eV": null, "formation_energy_with_fermi_level_in_mid_gap_eV": null}, "structure": {"cell": {"a": 6.832, "b": 11.562, "c": 7.987, "beta": 115.79}, "sites": [["Ag", "4a", 0, 0.0499, 0], ["Ag", "4a", 0.004, 0.2808, 0.455], ["Te", "4a", 0.0149, 0.3954, 0.9857], ["S", "4a", 0.2308, 0.2287, 0.1007], ["S", "4a", 0.2598, 0.4601, 0.6801], ["S", "4a", 0.281, 0.128, 0.6375]], "relaxed_in": "r²SCAN", "starting_structure": "a measured one from the Crystallography Open Database"}, "ground_state": {"method": "r²SCAN", "program": "our DFT code", "energy_above_hull_meV_per_atom": 0, "magnetic_order": "none"}, "notes_on_the_results": {"notes": ["The defect's levels aren't settled, since at a charge of −2 the whole cell rearranged. Started from the same rearrangement, the perfect supercell gains nothing that matters in PBEsol, so the rearrangement is the defect's own, and reaches too far for this cell.", "The study goes on without counting those runs of the defect, so none of the numbers below is settled. As the Fermi level rises through the gap, the defect's charge goes from +3 to +2, then 0, then −1. (+3/+2) lies 0.14 eV above the valence-band top and 2.13 eV below the conduction-band bottom. (+2/0) lies 0.60 eV above the valence-band top and 1.67 eV below the conduction-band bottom. It takes more than one electron at once (negative U), and there the charge +1 lies 0.32 eV higher. (0/−1) lies 1.72 eV above the valence-band top and 0.55 eV below the conduction-band bottom. But one of the defect's orbitals is on the border between those that move with their band edge and those that don't, which leaves its level (+3/+2) unsettled.", "At a charge of +3, with one unpaired electron and 30% of the atoms' spin on one Te, it has 3 S at 2.48 to 2.63 Å and 1 Ag at 2.80 Å, and one Ag atom has moved 1.7 Å away from it. At a charge of +2, it has 2 S at 2.30 to 2.52 Å, and one Te atom has moved 1.5 Å away from it. At a charge of 0, it has 1 S at 2.41 Å, 1 Ag at 2.75 Å and 1 Te at 2.90 Å, and one S atom has moved 1.3 Å away from it. At a charge of −1, with one unpaired electron and 56% of the atoms' spin on two Te, it has 1 S at 2.39 Å and 2 Ag at 2.73 to 2.87 Å, and one S atom has moved 1.4 Å away from it.", "Formation energy, not settled: 1.52 eV with the Fermi level in mid-gap (0.18 eV at the valence-band top and 0.97 eV at the conduction-band bottom), under the conditions of growth that favour the defect most, with a chemical potential, counted from the element at 0 K, of 0.00 eV for Te, in equilibrium with elemental Te. Under the conditions that favour it least, it costs 0.09 eV more.", "At a charge of +2 the defect can capture an electron from the conduction-band bottom, which frees 1.35 eV. Its luminescence isn't settled, since its levels aren't, so these numbers are only for information. The atoms then move, by 7.4 amu^½ Å in mass-weighted distance, and give 0.22 eV to phonons, so the emission peaks at 1.13 eV. Of that relaxation, 0.06 eV is the correction for the cell's size, mostly for the ions' polarisation beyond it. The motion and its forces are only those within the cell. By the forces that set off that motion, the phonons' mean energy is 18 meV, and so the Huang–Rhys factor is 12. That makes the band 0.15 eV wide at half its height in the cold, and 0.26 eV at 300 K. The two states' parabolas cross 1.4 eV up, which is the classical barrier to capture without light. Any error in HSE06's gap passes into these energies. This capture is at the level (+2/+1), 0.92 eV above the valence-band top and 1.35 eV below the conduction-band bottom. That isn't among the levels above, since the state at a charge of +1 misses being stable by 0.32 eV where it comes nearest. In that state, with one unpaired electron and 45% of the atoms' spin on two Te, it has 2 S at 2.32 to 2.52 Å, and one Te atom has moved 1.6 Å away from it.", "At a charge of −2 at least one starting structure didn't settle, or rearranged the whole cell, and is left out. That near the valence-band top, and at so high a charge, (+3/+2) may not lie in the gap at all, given the error of the correction for the cell's size.", "These further numbers aren't settled. Another state at a charge of −2 isn't counted, since the whole cell rearranged. If it is counted, then by r²SCAN's own states, at +4, +3, +2, +1, 0, −1 and −2, (0/−2) lies 0.70 eV below the conduction-band bottom."], "on_the_method": {"known_error": "This sort of defect wasn't checked systematically, but donors' levels deeper than 0.1 eV were 0.4 eV from measured ones on average, and anion vacancies' 0.6 eV; formation energies were 0.5 eV off for Schottky and Frenkel pairs, nearly all in halides, and a like calculation of neutral oxygen vacancies was 0.8 eV off."}}, "run_times": {"this_property": ["Our DFT code, r²SCAN single point (12 atoms, 36 k-points): 12 s on 4 vCPUs (Intel Xeon).", "Our DFT code, HSE06 single point with band energies (12 atoms, 36 k-points, bands at 3 k-points): 1.9 min on 16 vCPUs (Intel Xeon).", "Our DFT code, r²SCAN single point with band energies (12 atoms, 84 k-points, bands at 4 k-points): 25 s on 4 vCPUs (Intel Xeon).", "Our DFT code, r²SCAN DFPT Γ-point phonons, permittivity and Born charges with their ground state (12 atoms, 63 k-points, further k-points of its own for the field's response): 84 s on 16 vCPUs (AMD EPYC).", "pydefect, finite-size charge corrections, 27 runs: 2 to 4 s each on 4 vCPUs, summing to 78 s.", "Its runs, timed or not, include those on the perfect crystal, and any on an element, but not those behind its hull of competing phases."]}}